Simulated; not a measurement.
{"formula": "ZnSe", "space_group": "F-43m", "property": "the optical frequencies, with the atoms that move in each", "method": {"name": "lattice dynamics at Γ, starting from the crystal as relaxed in PBE", "program": "our DFT code", "run_in": "PBE", "as_run": ["Our DFT code calculated the vibrations at Γ by perturbation theory in PBE, for the relaxed crystal."], "in_general": "The harmonic frequencies at the zone centre of the primitive cell are calculated in the ground state's own method and magnetic order, for a metal or an insulator. They leave out the longitudinal shift, anharmonicity and the rest of the zone, so they can't show that a crystal is stable. Against 15 or more crystals' measurements, r²SCAN's and HSE06's highest frequency was typically 2 or 3% off, more if soft. Our DFT code gives the force constants, or VASP the forces on displaced atoms, from which our own scripts take them. The scripts impose the crystal's symmetry and the acoustic sum rule, and find the modes."}, "notes": ["Our DFT code calculated the vibrations at Γ by perturbation theory in PBE, for the relaxed crystal."], "structure": {"cell": {"a": 5.733}, "sites": [["Zn", "4a", 0, 0, 0], ["Se", "4c", 0.25, 0.25, 0.25]], "relaxed_in": "PBE", "starting_structure": "a measured one from the Crystallography Open Database"}, "values": {"lowest_optical_vibration_at_Γ_in_cm⁻¹": 194, "highest_vibration_at_Γ_without_the_longitudinal_shift_in_cm⁻¹": 194}, "notes_on_the_results": {"notes": ["Optical vibrations at Γ in cm⁻¹: 194 (×3). Its kinetic energy is 55% Zn and 45% Se. In a polar crystal these are the transverse frequencies.", "Each element's frequency in cm⁻¹, if one of its atoms moved in every primitive cell, all in step, with the other atoms held, as a root mean square over sites and directions: Zn 144 and Se 131. The root mean square of all the frequencies at Γ, with the three acoustic ones as zero, is 137 cm⁻¹."]}, "run_times": {"this_calculation": ["Our DFT code, PBE DFPT Γ-point phonons with their ground state (2 atoms, 8×8×8 k-mesh): 6 s on 4 vCPUs (Intel Xeon)."]}}